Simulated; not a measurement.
{"material": "amorphous Ti₃₇Zr₃₇Hf₂₆ oxide", "family": "amorphous high-κ oxides", "design": {"base": "Hf", "second": "Zr", "second_percent": 37, "third": "Ti", "third_percent": 37, "fourth": null, "fourth_percent": 0, "nitrogen": 0}, "nominal_atomic_percent": {"Hf": 8.67, "O": 66.67, "Ti": 12.33, "Zr": 12.33}, "method": "One cell of this glass, which learned potentials quenched from the melt and DFT then relaxed. One cell's values scatter about the glass's. Springs kept the hot anions from pairing. So fast a quench leaves more disorder than a real glass has, and the composition may really crystallise or unmix. VASP then calculated the cells in r²SCAN+rVV10 at one k-point, without spin. A cell counts as relaxed if no force is over 0.15 eV/Å. A learned potential proposes how the ions follow a strain or a field, and directions in which it slides are pinned. That can leave one cell's modulus a fifth too high. The moduli are Voigt's averages, an upper bound. Neighbours are counted within 1.32 times the cation's usual distance to its three nearest anions, and their means are over the cations. The mean bond length averages each kind of bond's median. The formation energy is from the elements' crystals and molecules, whose runs had their own cutoff and k-meshes, with no correction. The electrons' responses are plain r²SCAN's. The spectrum is of independent electrons on a finer mesh, with the empty bands raised by HSE06's shift. Tauc's line is fitted where α is 30,000 to 200,000 per cm, and no gap is given where it ends well below the cells' lowest transitions. The index is at 633 nm, from ε∞ in a finite field, with that spectrum's dispersion.", "check_against_measurements": {"summary": "Against measurements on dense films and bulk glasses of oxides and oxynitrides, this method's mean error, and its root-mean-square error in a change, were: density 1% low and 5% (45 cases); Young's modulus 18% low and 21% (29 cases); index 1% high and 3% (34 cases); dielectric constant κ 3% low and 37% (76 cases); Tauc gap 13% low and 23% (31 cases, and 1 with no value). Over amorphous materials of all sorts, they were 1% high and 2% for 50 bond lengths, and 1% high and 13% for 53 coordination numbers. No formation energy or thermal conductivity was compared.", "properties": {"density": {"bar": "met", "least_change_taken_as_resolved": "12%"}, "Young's modulus": {"bar": "missed, with an error in a change of 21% (23% among films), against a bar of 11% and 64% for predicting no change", "least_change_taken_as_resolved": "26%"}, "refractive index": {"bar": "missed, with an error in a change of 4.1% among films, against a bar of 3.5% and 19% for predicting no change", "least_change_taken_as_resolved": "7%"}, "dielectric constant κ": {"bar": "missed, with an error in a change of 37% (45% among films), against a bar of 15% and 90% for predicting no change", "least_change_taken_as_resolved": "57%"}, "Tauc gap": {"bar": "missed, with an error in a change of 23%, against a bar of 9% and 39% for predicting no change", "least_change_taken_as_resolved": "26%"}, "mean bond length": {"bar": "missed, with an error in a change of 2.7% among films, against a bar of 2% and 22% for predicting no change", "least_change_taken_as_resolved": "4%"}, "mean coordination number": {"bar": "missed, with an error in a change of 13% (15% among films), against a bar of 10% and 69% for predicting no change", "least_change_taken_as_resolved": "17%"}}}, "known_limit": "In the comparison with measurements, five of nine films with much La or Zr had a calculated κ of 1.6 to 1.8 times the measured one, though two of LaLuO₃ had a third too little. So a rise in κ that comes from adding either may not be real.", "atoms_in_the_cell": {"Hf": 8, "O": 68, "Ti": 13, "Zr": 13}, "density_g_per_cm3": 6.176, "youngs_modulus_gpa": 160.658, "mean_coordination": 6.353, "mean_bond_length_angstrom": 2.067, "formation_energy_ev_per_atom": -3.557, "static_dielectric_constant": 25.554, "refractive_index": 2.309, "tauc_gap_ev": 4.248, "bulk_modulus_gpa": 142.646, "shear_modulus_gpa": 61.213, "electronic_dielectric_constant": 5.095, "hse06_gap_between_levels_at_gamma_ev": 4.166, "failures": [], "structure_from_the_learned_potential": {"cubic_cell_side_angstrom": 10.544, "positions_angstrom": {"Hf": [[9.649, 0.005, 9.172], [1.716, 8.473, 7.11], [3.689, 0.288, 9.801], [1.084, 1.714, 6.406], [7.924, 3.454, 8.224], [0.847, 2.719, 9.859], [3.864, 0.113, 5.813], [0.876, 7.017, 3.244]], "O": [[4.31, 0.722, 7.758], [0.24, 9.284, 10.416], [1.866, 8.681, 2.108], [4.453, 2.235, 2.157], [5.176, 6.346, 5.242], [2.648, 2.109, 9.083], [2.978, 7.058, 3.614], [5.839, 9.868, 6.471], [7.06, 5.563, 2.621], [1.661, 3.384, 1.143], [3.338, 10.014, 3.63], [8.442, 9.865, 0.416], [8.707, 5.254, 0.715], [7.024, 4.825, 9.43], [3.097, 6.505, 0.704], [8.074, 1.566, 8.994], [10.429, 9.132, 7.667], [2.269, 0.639, 0.75], [7.653, 7.58, 1.276], [1.423, 7.135, 8.819], [3.617, 8.655, 6.195], [3.996, 9.249, 0.788], [5.1, 3.93, 4.536], [2.147, 6.564, 6.424], [6.494, 0.565, 1.431], [1.198, 5.285, 4.623], [8.25, 1.038, 3.692], [2.61, 9.363, 8.89], [3.128, 2.111, 5.915], [7.761, 9.237, 3.185], [7.698, 6.612, 4.788], [5.171, 1.117, 4.538], [5.099, 1.911, 9.978], [5.709, 8.599, 4.435], [8.041, 9.683, 8.26], [2.172, 1.814, 3.477], [5.613, 9.906, 9.506], [4.372, 6.86, 7.86], [0.04, 0.183, 2.626], [9.853, 8.107, 2.629], [6.121, 2.578, 7.665], [5.4, 4.403, 0.978], [0.23, 3.068, 5.008], [7.645, 1.275, 6.122], [10.241, 5.296, 2.799], [1.252, 3.905, 7.262], [8.384, 9.153, 5.632], [6.826, 4.89, 6.871], [5.982, 7.008, 10.091], [6.757, 7.451, 7.439], [10.177, 0.746, 5.385], [4.18, 4.545, 9.194], [9.858, 6.083, 7.308], [3.686, 4.459, 6.687], [0.547, 8.199, 4.892], [9.014, 7.416, 9.491], [5.439, 7.828, 2.175], [9.732, 3.854, 9.279], [1.904, 10.418, 6.317], [3.053, 4.316, 3.136], [7.61, 2.896, 1.377], [9.156, 3.495, 6.643], [1.604, 4.749, 9.7], [0.274, 1.396, 8.216], [8.003, 3.795, 4.286], [10.089, 1.422, 0.166], [9.795, 2.821, 2.473], [0.412, 6.878, 0.721]], "Ti": [[0.104, 4.717, 6.207], [6.733, 5.017, 5.082], [1.869, 0.251, 2.43], [3.74, 8.497, 2.703], [8.852, 2.189, 5.123], [9.463, 8.177, 0.714], [5.938, 6.129, 8.478], [5.844, 2.371, 1.017], [4.079, 2.555, 3.873], [8.677, 4.365, 2.415], [5.294, 7.932, 6.241], [7.015, 7.501, 3.271], [6.871, 5.719, 0.669]], "Zr": [[10.246, 5.803, 9.591], [9.759, 9.573, 4.179], [6.835, 10.389, 4.689], [8.768, 8.008, 7.285], [8.685, 1.13, 1.634], [6.283, 9.118, 0.683], [2.701, 5.586, 8.116], [1.045, 3.601, 3.138], [3.36, 4.603, 0.684], [2.038, 8.196, 0.02], [4.175, 2.848, 7.858], [6.519, 0.534, 8.076], [3.394, 5.43, 4.895]]}}, "structure_relaxed_by_dft": {"cubic_cell_side_angstrom": 10.515, "positions_angstrom": {"Hf": [[9.617, 10.502, 9.146], [1.708, 8.446, 7.105], [3.687, 0.296, 9.761], [1.098, 1.722, 6.403], [7.917, 3.44, 8.216], [0.85, 2.696, 9.823], [3.841, 0.098, 5.777], [0.885, 6.997, 3.21]], "O": [[4.313, 0.728, 7.717], [0.241, 9.248, 10.4], [1.884, 8.66, 2.123], [4.415, 2.259, 2.115], [5.176, 6.351, 5.191], [2.657, 2.107, 9.05], [2.973, 7.05, 3.619], [5.812, 9.814, 6.429], [7.041, 5.538, 2.64], [1.651, 3.346, 1.14], [3.277, 10.011, 3.667], [8.407, 9.823, 0.417], [8.682, 5.252, 0.716], [7.017, 4.83, 9.402], [3.08, 6.483, 0.712], [8.058, 1.549, 8.974], [10.39, 9.093, 7.662], [2.248, 0.629, 0.725], [7.63, 7.545, 1.296], [1.421, 7.115, 8.81], [3.582, 8.622, 6.166], [4.019, 9.269, 0.835], [5.087, 3.924, 4.506], [2.129, 6.534, 6.411], [6.469, 0.577, 1.426], [1.207, 5.264, 4.605], [8.233, 1.038, 3.682], [2.626, 9.331, 8.876], [3.123, 2.114, 5.865], [7.719, 9.204, 3.175], [7.664, 6.638, 4.791], [5.153, 1.119, 4.493], [5.098, 1.917, 9.933], [5.564, 8.634, 4.345], [8.003, 9.63, 8.246], [2.171, 1.822, 3.454], [5.594, 9.882, 9.473], [4.354, 6.866, 7.818], [0.043, 0.181, 2.615], [9.829, 8.092, 2.635], [6.12, 2.583, 7.644], [5.398, 4.412, 0.975], [0.23, 3.059, 4.994], [7.611, 1.262, 6.102], [10.207, 5.285, 2.795], [1.255, 3.886, 7.25], [8.35, 9.136, 5.618], [6.828, 4.873, 6.833], [5.967, 7.005, 10.054], [6.722, 7.413, 7.409], [10.159, 0.744, 5.381], [4.196, 4.557, 9.164], [9.82, 6.05, 7.296], [3.701, 4.464, 6.665], [0.564, 8.182, 4.884], [8.986, 7.393, 9.484], [5.405, 7.723, 2.133], [9.706, 3.839, 9.27], [1.901, 10.396, 6.342], [3.046, 4.332, 3.093], [7.593, 2.904, 1.368], [9.16, 3.447, 6.645], [1.605, 4.717, 9.688], [0.284, 1.377, 8.206], [8.013, 3.805, 4.29], [10.063, 1.406, 0.167], [9.766, 2.811, 2.473], [0.421, 6.856, 0.752]], "Ti": [[0.11, 4.706, 6.185], [6.714, 5.003, 5.051], [1.864, 0.236, 2.416], [3.783, 8.478, 2.762], [8.84, 2.173, 5.111], [9.428, 8.155, 0.729], [5.906, 6.098, 8.456], [5.836, 2.357, 1.006], [4.062, 2.536, 3.854], [8.652, 4.352, 2.41], [5.263, 7.914, 6.226], [6.966, 7.479, 3.26], [6.841, 5.708, 0.671]], "Zr": [[10.225, 5.788, 9.593], [9.735, 9.538, 4.182], [6.806, 10.369, 4.654], [8.728, 7.973, 7.262], [8.668, 1.131, 1.621], [6.247, 9.081, 0.668], [2.692, 5.564, 8.102], [1.04, 3.586, 3.118], [3.348, 4.574, 0.705], [2.047, 8.185, 0.042], [4.181, 2.851, 7.828], [6.504, 0.531, 8.032], [3.391, 5.419, 4.872]]}}, "run_times": ["melt and quench on the learned potential PET-MAD-S 1.6 (with VASP's single points, to correct its pressure), 6 runs (96 to 102 atoms): 4,470 to 4,987 s each on 4 vCPUs (AMD EPYC).", "r²SCAN+rVV10 relaxation in VASP, 6 runs (96 to 102 atoms): 293 to 5,064 s each on 16 vCPUs (AMD EPYC, Intel Xeon).", "r²SCAN response to a field in VASP, 4 runs (96 to 102 atoms): 1,057 to 1,880 s each on 16 vCPUs (AMD EPYC, Intel Xeon).", "r²SCAN+rVV10 force constants in VASP, 4 runs (96 to 102 atoms): 308 to 1,170 s each on 16 vCPUs (AMD EPYC).", "r²SCAN+rVV10 elastic constants in VASP, with no result: 1,008 s on 16 vCPUs (Intel Xeon).", "HSE06 levels in VASP, 4 runs (96 to 102 atoms): 113 to 326 s each on 16 vCPUs (AMD EPYC, Intel Xeon).", "r²SCAN optical spectrum in VASP, 4 runs (96 to 102 atoms): 573 to 893 s each on 16 vCPUs (AMD EPYC).", "r²SCAN+rVV10 elastic constants in VASP, 5 runs (96 to 102 atoms): 492 to 1,555 s each on 16 vCPUs (AMD EPYC)."]}